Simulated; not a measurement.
{"formula": "Fe3Ge", "space_group": "P6_3/mmc", "property": "surface energy and work function", "of": {"face": "(1 0 -1 1)", "termination": "2 Fe, with FeGe at 1.03 Å beneath it as cut"}, "method": {"name": "r²SCAN on a slab", "program": "dft", "known_error": "In our r²SCAN tests on four faces of Fe and Ni, work functions were 0.25 to 1.0 eV too low, and Fe's mean surface energy matched measurement; other magnets' are untested."}, "notes": ["The slab was started in the crystal's magnetic order, and no other was tried at the face.", "The surface stress is rough: in our test on one face of a metal, it went from 0.8 to 1.9 N/m with the mesh and the thickness.", "The moments are sizes, for each element's outermost atoms, however deep those lie. Each is within a sphere whose radius is about 0.4 of its atom's shortest bond, so a change in that bond at the face changes the value by that alone.", "The cut breaks 31.4 Fe–Fe (2.56 to 2.68 Å) and 31.4 Fe–Ge (2.59 to 2.62 Å) bonds per nm², for the two new faces together.", "The slab is bare and stoichiometric. A learned potential (PET-OMat) chose its cut and starting positions, from which r²SCAN relaxed it. A reconstruction may have been missed, and no other thickness was tried.", "The remaining notes are on the crystal's structure and ground state.", "A real form can lie above another if it is made at high pressure or temperature. DFT can also misrank two forms, as r²SCAN puts rutile above anatase, and hcp Co above bcc.", "r²SCAN puts the magnetic metals Cr, Fe and Co too low in energy beside many of their compounds, so one that has been made can seem unstable, most of all where that element is among its competing phases.", "r²SCAN can give a metal moments that are too large, or that the real one lacks, and can choose the wrong order."], "structure": {"cell": {"a": 5.175, "c": 4.231}, "sites": [["Fe", "6h", 0.8392, 0.6784, 0.25], ["Ge", "2c", "1/3", "2/3", 0.25]], "relaxed_in": "r²SCAN", "starting_structure": "a measured one from the Crystallography Open Database", "slab": {"atoms": 32, "thickness_A": 12.3, "surface_cell": {"a": 5.17, "b": 6.68, "gamma": 67.2}}}, "values": {"surface_energy_J_per_m2": 1.91, "work_function_eV": 4.08, "tensile_surface_stress_averaged_over_directions_N_per_m": 0.8, "outer_atoms_move_out_from_slab_middle_A": {"Fe": -0.2}, "moment_within_spheres_of_topmost_atoms_μB": {"Fe": 2.91}, "their_moment_within_spheres_in_the_crystal_μB": {"Fe": 2.67}}, "ground_state": {"method": "r²SCAN", "program": "dft", "energy_above_hull_meV_per_atom": 37, "magnetic_order": "ferromagnetic"}, "notes_on_the_results": {"notes": ["The remaining notes are on the crystal's structure and ground state.", "The crystal lies 37 meV per atom above another structure of this formula, one from the Materials Project in space group Pm-3m."]}, "run_times": {"this_property": ["The learned potential PET-OMat, first guess at the structure, which DFT may not use (8 atoms): 7 s on 4 vCPUs (AMD EPYC).", "The learned potential PET-OMat, screening and relaxations of candidate slabs, 3 runs (at most 96 atoms): from 19 s (1 face) to 77 s (12 faces) on 16 vCPUs (AMD EPYC), summing to 2.1 min.", "r²SCAN relaxation in a fixed cell, 3 runs (spin-polarised, cell with vacuum): from 18 s (24 atoms, 49 k-points, 4 steps) to 91 s (32 atoms, 49 k-points, 5 steps) on 16 vCPUs (AMD EPYC), summing to 2.5 min.", "r²SCAN single point, 6 runs (spin-polarised): from 9 s (8 atoms, 1,936 k-points) to 93 s (32 atoms, 121 k-points, cell with vacuum) on 16 vCPUs (AMD EPYC), summing to 4.2 min.", "Together these used 2.4 vCPU-hours.", "These runs were for 3 cuts of its faces together."]}}